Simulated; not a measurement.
{"material": "amorphous SiO₂/largely crystalline HfO₂ with an oxide layer of 75% Sm and 25% Ga", "family": "dipole layers between amorphous silica and largely crystalline hafnia", "design": {"dopant": "Sm", "codopant": "Ga", "share": 25}, "added_cations_1e14_per_cm2": {"Ga": 1.81, "Sm": 5.44}, "method": "Learned potentials made this structure. NEP89 quenched the two films, and PET-MAD relaxed them, and then, with every mass set to 25 u, melted the middle of the stack at 5000 K, held it at 3200 K for 4.5 ps, cooled it to 1400 K in 9 ps and then to 100 K, and relaxed it. r²SCAN in our DFT code at 500 eV (PAW, Γ point, dipole correction) then relaxed it for up to 12 steps, towards 0.12 eV/Å. Atoms tagged 0 stayed where the potentials put them, and those tagged 2 moved as one body. The undoped stacks' and crystalline oxides' values were calculated beforehand in our DFT code, with the same PAW files. A threshold shift is the vacuum step of a blank, which is the same stack with a layer of HfO₂, less this stack's. The learned potential is poor for open 4f shells, so it melted Y in place of Sm, and only the DFT relaxation tells the two apart. There Sm is trivalent, with its 4f electrons held in the core, so their levels are left out of the gap.", "check_against_measurements": "This method missed its check: for six elements, differences between mean shifts were 0.32 V off, where 0.25 was allowed and predicting no change gives 0.44. That supports a large change's direction, and not its size. The other quantities are unchecked. No measured shift was compared for Ga. No measured shift was compared for Sm.", "limits": "There is no silicon channel, gate metal or fixed charge, and the layer was put at the interface by hand. The potentials have no explicit long-range electrostatics. PET-MAD's energies favour large dipoles more than r²SCAN's do, so it probably exaggerates differences between layers. The slab's free faces can set its gap. The melt's height is fixed by an assumed volume for each oxide, which the added thickness mostly repeats.", "note": "This is one small glass. Its step scatters from glass to glass by 0.6 to 1.2 V, depending on the layer, so only the mean of many is a prediction. A state's shares are as our DFT code divides it among the atoms, and another division would give other shares.", "caution": "Some of these results are doubtful; see the notes after them.", "zero_of_the_shifts": "The blank only adds HfO₂ to HfO₂, which should shift nothing, yet its vacuum step lies 0.26 ± 0.05 V from that of the stack with no layer, for an unknown cause. So the zero of these shifts is unsure by about that much, and those from the blank were mostly more negative than the measured ones.", "threshold_shift_of_all_cells_V": {"mean": -0.354, "standard_error": 0.072, "cells": 126, "mean_from_the_stack_with_no_layer": -0.102}, "r2SCAN": {"vacuum_step_hafnia_less_silica_eV": -0.895, "slab_gap_eV": 4.113, "highest_filled_state_shares": {"Si": 0.0, "O": 0.96, "Hf": 0.04, "Sm": 0.0, "Ga": 0.0}, "lowest_empty_state_shares": {"Si": 0.01, "O": 0.48, "Hf": 0.35, "Sm": 0.15, "Ga": 0.01}, "threshold_shift_V": -1.079, "largest_force_left_eV_per_angstrom": 0.125, "dopants": {"Ga": {"effective_coordination_number": 4.61, "oxygen_bond_angstrom": 1.909, "share_of_its_oxygens_on_Si": 0.44, "share_of_its_oxygens_on_Hf": 0.56}, "Sm": {"effective_coordination_number": 6.04, "oxygen_bond_angstrom": 2.357, "share_of_its_oxygens_on_Si": 0.5, "share_of_its_oxygens_on_Hf": 0.59}}, "Si_O_Si_bridges": 38, "oxygens_on_one_Si": 20, "O_O_bonds": 0}, "structure_from_the_learned_potentials": {"cell_angstrom": [10.5, 10.5, 29.0], "elements": "Si Si O O O Si O Si Si O O Si O O Si O O O O O O Si O O Si Si Si Si O O O Si O O O O Si O Si O O O O O Si O O O Si O O Si O Si O O Si O O O Si O Si O O O O O Si O Si O O O O Hf O Hf O Hf O O Hf O Hf Hf O O Hf O O O Hf O Hf O Hf O O O Hf O Hf O Hf Hf O Hf O O O O O O O O O O O O Hf O O O O Hf Hf O O Hf O O O Hf Hf Hf O Hf O O Hf O O O O Sm Sm Sm O O O Sm O O O Sm O Ga Sm Ga O O O O", "tags": "01101100010001111011011010111101100111011111110010010011101000001100010021211111222212222112121221111122111221211121212122121212122221222111221111111111111111111111", "positions_angstrom": [[5.265, 9.789, 6.144], [7.564, 5.781, 9.186], [10.475, 3.784, 18.406], [4.364, 3.748, 6.549], [8.605, 5.248, 10.328], [1.317, 1.35, 13.661], [2.082, 4.79, 7.2], [4.171, 7.804, 8.157], [0.012, 1.104, 6.871], [5.074, 7.589, 12.086], [4.382, 6.175, 7.877], [0.307, 8.926, 5.879], [2.952, 1.602, 7.354], [7.68, 2.951, 12.538], [6.569, 6.938, 11.719], [0.516, 7.638, 12.233], [8.611, 5.23, 14.901], [5.263, 8.869, 7.522], [9.829, 3.058, 10.963], [8.826, 0.634, 11.604], [6.665, 4.502, 8.67], [3.642, 7.703, 11.275], [1.794, 2.931, 9.087], [0.81, 10.486, 5.983], [8.439, 10.335, 17.279], [8.231, 9.89, 6.116], [1.176, 6.224, 12.209], [4.888, 0.06, 13.617], [3.368, 5.062, 14.67], [10.407, 2.138, 13.571], [0.596, 0.721, 8.369], [8.866, 6.192, 16.192], [1.477, 0.527, 12.233], [3.448, 6.298, 5.508], [4.139, 8.991, 5.218], [7.663, 7.922, 12.383], [2.86, 0.14, 11.468], [8.096, 7.643, 16.176], [2.056, 1.378, 8.687], [0.846, 5.37, 13.576], [9.324, 8.264, 9.676], [6.513, 10.375, 13.426], [6.623, 6.765, 10.11], [4.958, 1.142, 14.852], [10.04, 4.495, 10.25], [4.25, 0.594, 12.197], [1.498, 8.148, 5.088], [10.365, 4.466, 8.676], [8.523, 2.124, 11.249], [6.758, 9.815, 5.458], [2.825, 8.132, 7.299], [6.269, 3.167, 9.514], [8.307, 6.558, 7.969], [2.994, 7.885, 5.691], [3.982, 7.824, 9.729], [2.801, 0.612, 9.91], [6.283, 3.899, 12.404], [8.932, 0.849, 6.508], [2.836, 9.036, 11.568], [9.318, 9.075, 5.19], [3.603, 5.219, 6.769], [0.397, 2.699, 6.76], [4.455, 2.186, 7.156], [5.073, 0.924, 6.318], [5.597, 3.583, 10.963], [0.73, 5.263, 10.99], [5.297, 2.321, 8.554], [10.45, 8.149, 7.298], [1.056, 3.74, 7.869], [2.832, 6.478, 11.993], [9.045, 8.014, 8.127], [8.076, 9.159, 7.549], [2.063, 5.736, 23.852], [4.512, 6.8, 16.619], [9.058, 5.736, 23.848], [10.092, 3.886, 14.423], [9.009, 2.759, 15.822], [3.956, 5.613, 19.817], [3.693, 7.537, 19.304], [7.281, 0.302, 19.825], [9.052, 2.926, 23.908], [2.057, 0.485, 23.858], [0.31, 1.777, 23.486], [0.314, 0.524, 21.902], [7.636, 8.902, 14.254], [9.065, 9.615, 22.388], [9.063, 0.487, 23.86], [0.309, 3.25, 22.1], [3.811, 7.025, 23.484], [9.547, 9.131, 13.927], [5.519, 3.422, 13.746], [5.56, 8.175, 23.911], [7.563, 6.01, 19.847], [5.556, 0.485, 23.844], [2.778, 7.468, 17.458], [7.318, 0.518, 21.902], [2.061, 4.363, 22.381], [8.89, 4.498, 20.222], [2.072, 4.739, 20.171], [1.884, 9.588, 20.194], [5.082, 2.515, 18.046], [5.567, 9.777, 20.24], [9.056, 4.361, 22.382], [7.296, 5.772, 21.902], [0.18, 5.476, 19.693], [3.737, 9.76, 19.383], [9.802, 9.48, 17.477], [5.554, 4.365, 22.385], [2.063, 2.928, 23.909], [1.063, 7.135, 18.897], [2.061, 8.178, 23.91], [1.867, 9.301, 17.482], [5.733, 4.89, 20.312], [6.375, 2.002, 19.443], [7.315, 8.496, 22.099], [7.95, 0.007, 15.74], [5.556, 5.733, 23.863], [9.057, 9.796, 20.24], [3.798, 0.516, 21.897], [3.663, 1.06, 18.457], [5.561, 9.607, 22.381], [5.553, 2.926, 23.909], [4.476, 9.262, 17.463], [3.812, 8.492, 22.091], [6.337, 6.951, 18.683], [3.806, 1.776, 23.478], [8.626, 3.232, 17.645], [3.808, 3.24, 22.083], [6.624, 2.841, 16.811], [7.31, 7.025, 23.486], [0.314, 8.496, 22.089], [0.315, 5.773, 21.897], [7.303, 3.246, 22.09], [0.155, 8.86, 19.305], [0.313, 7.029, 23.48], [2.062, 9.614, 22.383], [3.815, 5.769, 21.9], [6.062, 7.982, 17.059], [8.382, 5.332, 17.559], [3.936, 9.432, 14.266], [7.306, 1.779, 23.48], [9.066, 8.175, 23.912], [8.616, 1.205, 18.179], [7.173, 9.648, 18.053], [10.447, 6.596, 16.115], [9.616, 9.096, 11.585], [0.406, 8.821, 15.54], [2.027, 3.517, 17.701], [9.27, 7.107, 19.798], [2.222, 7.511, 15.355], [1.375, 0.325, 14.954], [3.28, 0.243, 16.156], [0.99, 3.868, 15.74], [6.044, 7.961, 14.961], [7.556, 2.289, 9.937], [4.179, 7.095, 14.377], [4.063, 4.076, 18.527], [1.681, 5.635, 15.416], [7.074, 1.928, 14.8], [3.801, 3.285, 14.633], [2.579, 2.335, 13.7], [3.598, 2.55, 16.382], [6.547, 5.498, 12.491], [2.201, 5.558, 17.313]]}, "structure_after_r2SCAN": {"cell_angstrom": [10.5, 10.5, 29.0], "elements": "Si Si O O O Si O Si Si O O Si O O Si O O O O O O Si O O Si Si Si Si O O O Si O O O O Si O Si O O O O O Si O O O Si O O Si O Si O O Si O O O Si O Si O O O O O Si O Si O O O O Hf O Hf O Hf O O Hf O Hf Hf O O Hf O O O Hf O Hf O Hf O O O Hf O Hf O Hf Hf O Hf O O O O O O O O O O O O Hf O O O O Hf Hf O O Hf O O O Hf Hf Hf O Hf O O Hf O O O O Sm Sm Sm O O O Sm O O O Sm O Ga Sm Ga O O O O", "tags": "01101100010001111011011010111101100111011111110010010011101000001100010021211111222212222112121221111122111221211121212122121212122221222111221111111111111111111111", "positions_angstrom": [[5.265, 9.789, 6.144], [7.53, 5.796, 9.163], [10.407, 3.974, 18.372], [4.364, 3.748, 6.549], [8.557, 5.292, 10.32], [1.184, 1.315, 13.722], [2.082, 4.79, 7.2], [4.171, 7.804, 8.157], [0.012, 1.104, 6.871], [5.028, 7.733, 11.986], [4.382, 6.175, 7.877], [0.307, 8.926, 5.879], [2.952, 1.602, 7.354], [7.654, 3.072, 12.415], [6.493, 7.006, 11.617], [0.504, 7.61, 12.731], [8.42, 5.083, 14.777], [5.263, 8.869, 7.522], [9.864, 3.158, 10.955], [8.889, 0.744, 11.565], [6.665, 4.502, 8.67], [3.556, 7.771, 11.255], [1.801, 2.931, 9.082], [0.81, 10.486, 5.983], [8.486, 10.442, 17.119], [8.231, 9.89, 6.116], [1.158, 6.213, 12.359], [4.874, 0.153, 13.568], [3.487, 5.0, 14.687], [10.391, 2.283, 13.672], [0.596, 0.721, 8.369], [8.738, 6.079, 16.04], [1.386, 0.617, 12.207], [3.448, 6.298, 5.508], [4.139, 8.991, 5.218], [7.63, 7.922, 12.268], [2.794, 0.197, 11.48], [8.304, 7.645, 15.82], [2.056, 1.378, 8.687], [0.995, 5.176, 13.588], [9.376, 8.257, 9.668], [6.451, 10.449, 13.218], [6.546, 6.803, 10.013], [5.027, 1.198, 14.817], [10.023, 4.602, 10.25], [4.17, 0.675, 12.163], [1.498, 8.148, 5.088], [10.365, 4.466, 8.676], [8.547, 2.228, 11.21], [6.758, 9.815, 5.458], [2.825, 8.132, 7.299], [6.276, 3.169, 9.492], [8.307, 6.558, 7.969], [2.994, 7.885, 5.691], [3.87, 7.876, 9.706], [2.76, 0.606, 9.912], [6.232, 3.956, 12.316], [8.932, 0.849, 6.508], [2.674, 9.078, 11.549], [9.318, 9.075, 5.19], [3.603, 5.219, 6.769], [0.397, 2.699, 6.76], [4.455, 2.186, 7.156], [5.073, 0.924, 6.318], [5.546, 3.595, 10.893], [0.621, 5.509, 10.993], [5.297, 2.321, 8.554], [10.45, 8.149, 7.298], [1.056, 3.74, 7.869], [2.792, 6.539, 12.003], [9.045, 8.014, 8.127], [8.076, 9.159, 7.549], [2.041, 5.954, 23.733], [4.571, 6.938, 16.587], [9.036, 5.954, 23.73], [10.183, 3.974, 14.7], [9.093, 2.888, 16.045], [3.865, 5.715, 19.678], [3.7, 7.668, 19.261], [7.368, 0.466, 19.695], [9.029, 3.144, 23.789], [2.035, 0.703, 23.739], [0.287, 1.995, 23.367], [0.291, 0.742, 21.784], [7.607, 9.022, 13.992], [9.043, 9.833, 22.27], [9.041, 0.705, 23.741], [0.286, 3.468, 21.981], [3.788, 7.243, 23.366], [9.472, 9.41, 13.688], [5.476, 3.432, 13.628], [5.538, 8.393, 23.793], [7.524, 6.218, 19.706], [5.534, 0.703, 23.726], [2.779, 7.588, 17.414], [7.296, 0.736, 21.783], [2.039, 4.581, 22.262], [8.818, 4.661, 20.107], [2.014, 4.823, 20.107], [1.86, 9.741, 20.108], [5.14, 2.533, 17.98], [5.589, 10.048, 20.116], [9.034, 4.579, 22.264], [7.274, 5.99, 21.784], [0.14, 5.619, 19.589], [3.729, 9.853, 19.343], [9.722, 9.422, 17.339], [5.531, 4.583, 22.266], [2.041, 3.146, 23.79], [1.067, 7.225, 18.74], [2.038, 8.396, 23.792], [1.784, 9.367, 17.49], [5.707, 5.203, 20.168], [6.799, 2.329, 19.206], [7.293, 8.714, 21.981], [8.013, 0.103, 15.585], [5.534, 5.951, 23.744], [9.063, 9.951, 20.115], [3.776, 0.734, 21.778], [3.636, 1.163, 18.453], [5.539, 9.825, 22.262], [5.531, 3.144, 23.79], [4.379, 9.367, 17.388], [3.789, 8.71, 21.973], [6.473, 7.362, 18.593], [3.783, 1.994, 23.36], [8.458, 3.306, 17.851], [3.785, 3.458, 21.965], [6.609, 3.004, 16.71], [7.288, 7.243, 23.368], [0.291, 8.714, 21.971], [0.293, 5.991, 21.779], [7.281, 3.464, 21.971], [0.17, 8.968, 19.145], [0.291, 7.247, 23.362], [2.04, 9.832, 22.264], [3.792, 5.987, 21.782], [6.025, 8.25, 16.947], [8.175, 5.419, 17.476], [3.884, 9.524, 14.186], [7.284, 1.997, 23.362], [9.043, 8.394, 23.793], [8.8, 1.232, 18.074], [7.105, 9.934, 17.866], [10.393, 6.114, 15.983], [9.992, 9.291, 11.494], [0.193, 8.538, 15.286], [2.034, 3.346, 17.986], [9.292, 7.258, 19.676], [2.191, 7.37, 15.394], [1.132, 0.178, 14.89], [3.127, 0.37, 16.021], [1.233, 3.734, 15.884], [6.066, 8.179, 14.913], [7.59, 2.33, 9.885], [4.225, 7.1, 14.31], [4.131, 3.942, 18.732], [1.918, 5.456, 15.609], [7.223, 2.126, 14.728], [3.868, 3.221, 14.64], [2.595, 2.05, 14.002], [3.729, 2.643, 16.421], [6.367, 5.58, 12.411], [2.482, 5.54, 17.51]]}, "notes_on_the_results": {"known_limit": "Where our DFT code holds a lanthanide's 4f shell in the core, it uses pslibrary's PAW files with an added f projector. That projector was set by agreement with VASP, so a repeat in VASP isn't wholly independent. "}, "run_times": ["melt and quench of 2 cells with the learned potential PET-MAD, 64 runs (164 atoms): 3,313 to 5,301 s each on 4 vCPUs (AMD EPYC, Intel Xeon).", "r²SCAN relaxation in our DFT code, 128 runs (164 atoms): 157 to 1,051 s each on 16 vCPUs (AMD EPYC, Intel Xeon).", "HSE06 single point in our DFT code, 4 runs (164 atoms): 526 to 1,251 s each on 16 vCPUs (AMD EPYC, Intel Xeon)."]}